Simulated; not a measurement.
{"material": "amorphous Hf₅₅Si₃₇Zr₈ oxide", "family": "amorphous high-κ oxides", "design": {"base": "Hf", "second": "Zr", "second_percent": 8, "third": "Si", "third_percent": 37, "fourth": null, "fourth_percent": 0, "nitrogen": 0}, "nominal_atomic_percent": {"Hf": 18.33, "O": 66.67, "Si": 12.33, "Zr": 2.67}, "method": "One cell of this glass, which learned potentials quenched from the melt and DFT then relaxed. One cell's values scatter about the glass's. Springs kept the hot anions from pairing. So fast a quench leaves more disorder than a real glass has, and the composition may really crystallise or unmix. VASP then calculated the cells in r²SCAN+rVV10 at one k-point, without spin. A cell counts as relaxed if no force is over 0.15 eV/Å. A learned potential proposes how the ions follow a strain or a field, and directions in which it slides are pinned. That can leave one cell's modulus a fifth too high. The moduli are Voigt's averages, an upper bound. Neighbours are counted within 1.32 times the cation's usual distance to its three nearest anions, and their means are over the cations. The mean bond length averages each kind of bond's median. The formation energy is from the elements' crystals and molecules, whose runs had their own cutoff and k-meshes, with no correction. The electrons' responses are plain r²SCAN's. The spectrum is of independent electrons on a finer mesh, with the empty bands raised by HSE06's shift. Tauc's line is fitted where α is 30,000 to 200,000 per cm, and no gap is given where it ends well below the cells' lowest transitions. The index is at 633 nm, from ε∞ in a finite field, with that spectrum's dispersion.", "check_against_measurements": {"summary": "Against measurements on dense films and bulk glasses of oxides and oxynitrides, this method's mean error, and its root-mean-square error in a change, were: density 1% low and 5% (45 cases); Young's modulus 18% low and 21% (29 cases); index 1% high and 3% (34 cases); dielectric constant κ 3% low and 37% (76 cases); Tauc gap 13% low and 23% (31 cases, and 1 with no value). Over amorphous materials of all sorts, they were 1% high and 2% for 50 bond lengths, and 1% high and 13% for 53 coordination numbers. No formation energy or thermal conductivity was compared.", "properties": {"density": {"bar": "met", "least_change_taken_as_resolved": "12%"}, "Young's modulus": {"bar": "missed, with an error in a change of 21% (23% among films), against a bar of 11% and 64% for predicting no change", "least_change_taken_as_resolved": "26%"}, "refractive index": {"bar": "missed, with an error in a change of 4.1% among films, against a bar of 3.5% and 19% for predicting no change", "least_change_taken_as_resolved": "7%"}, "dielectric constant κ": {"bar": "missed, with an error in a change of 37% (45% among films), against a bar of 15% and 90% for predicting no change", "least_change_taken_as_resolved": "57%"}, "Tauc gap": {"bar": "missed, with an error in a change of 23%, against a bar of 9% and 39% for predicting no change", "least_change_taken_as_resolved": "26%"}, "mean bond length": {"bar": "missed, with an error in a change of 2.7% among films, against a bar of 2% and 22% for predicting no change", "least_change_taken_as_resolved": "4%"}, "mean coordination number": {"bar": "missed, with an error in a change of 13% (15% among films), against a bar of 10% and 69% for predicting no change", "least_change_taken_as_resolved": "17%"}}}, "atoms_in_the_cell": {"Hf": 18, "O": 66, "Si": 12, "Zr": 3}, "density_g_per_cm3": 5.912, "youngs_modulus_gpa": 75.189, "mean_coordination": 5.182, "mean_bond_length_angstrom": 1.963, "formation_energy_ev_per_atom": -3.38, "static_dielectric_constant": 9.683, "refractive_index": 1.818, "tauc_gap_ev": 5.732, "bulk_modulus_gpa": 53.481, "shear_modulus_gpa": 29.703, "electronic_dielectric_constant": 3.228, "hse06_gap_between_levels_at_gamma_ev": 5.68, "failures": [], "structure_from_the_learned_potential": {"cubic_cell_side_angstrom": 11.137, "positions_angstrom": {"Hf": [[4.096, 7.814, 6.734], [4.881, 0.517, 0.537], [7.058, 10.061, 6.349], [9.122, 8.929, 4.105], [7.578, 3.549, 5.754], [0.621, 3.583, 0.482], [1.186, 4.059, 3.986], [10.982, 6.763, 9.821], [4.091, 6.344, 2.991], [8.887, 7.062, 7.589], [6.142, 1.632, 3.7], [2.368, 0.796, 3.52], [9.713, 5.734, 4.786], [0.526, 4.109, 7.256], [9.305, 2.916, 3.038], [10.27, 0.701, 10.107], [10.117, 1.186, 5.529], [9.558, 6.079, 1.612]], "O": [[3.048, 1.09, 1.303], [9.916, 0.934, 3.432], [5.371, 11.09, 2.42], [6.568, 4.029, 10.74], [8.929, 4.174, 1.425], [2.867, 9.88, 3.559], [8.685, 2.215, 6.974], [0.105, 2.038, 7.288], [0.838, 10.7, 2.394], [5.883, 3.152, 4.948], [8.241, 4.481, 4.03], [7.011, 0.32, 7.712], [9.102, 7.077, 3.32], [2.689, 2.82, 3.082], [9.071, 10.444, 5.573], [5.199, 1.865, 10.263], [10.563, 5.347, 8.428], [5.605, 8.038, 2.241], [3.377, 8.954, 0.028], [8.123, 1.945, 4.625], [7.52, 8.345, 7.276], [7.441, 2.325, 2.268], [0.916, 1.052, 4.69], [4.16, 3.14, 6.968], [5.61, 7.553, 10.769], [6.289, 11.135, 4.755], [7.65, 8.785, 0.576], [9.537, 9.921, 10.162], [1.613, 7.286, 10.394], [10.984, 5.374, 0.2], [8.446, 5.381, 6.475], [2.563, 1.086, 7.234], [10.358, 3.223, 4.908], [4.35, 8.417, 8.633], [9.523, 9.768, 2.372], [3.768, 1.311, 4.909], [10.092, 7.718, 0.437], [0.826, 0.186, 9.137], [5.485, 5.07, 2.695], [5.369, 10.209, 10.453], [10.79, 5.275, 3.1], [0.209, 2.954, 2.328], [5.155, 9.402, 6.07], [7.465, 6.296, 1.194], [1.533, 8.22, 1.841], [0.288, 10.766, 6.701], [2.492, 5.439, 3.675], [0.374, 5.355, 5.691], [3.351, 6.563, 1.175], [0.028, 2.555, 10.163], [2.19, 4.547, 8.139], [2.2, 8.242, 6.584], [0.381, 8.864, 4.227], [1.972, 3.254, 5.736], [4.32, 7.641, 4.534], [4.264, 5.842, 7.021], [10.754, 7.976, 8.084], [2.615, 3.646, 0.572], [8.569, 1.448, 9.519], [5.005, 2.614, 1.749], [9.786, 7.628, 5.742], [6.69, 2.945, 8.302], [4.58, 4.3, 9.178], [10.183, 0.833, 0.921], [8.785, 7.353, 9.619], [7.196, 8.828, 4.396]], "Si": [[7.731, 1.668, 8.191], [4.686, 8.766, 10.159], [3.789, 4.511, 7.789], [6.542, 7.644, 0.957], [1.056, 0.732, 7.667], [3.384, 2.716, 1.612], [2.457, 7.723, 0.556], [8.933, 8.587, 10.754], [10.372, 11.109, 2.231], [5.721, 3.258, 9.624], [3.157, 2.18, 6.16], [1.424, 9.269, 3.042]], "Zr": [[5.306, 9.403, 3.879], [6.779, 4.168, 1.514], [0.394, 8.77, 6.404]]}}, "structure_relaxed_by_dft": {"cubic_cell_side_angstrom": 11.108, "positions_angstrom": {"Hf": [[4.075, 7.799, 6.706], [4.856, 0.505, 0.52], [7.046, 10.015, 6.338], [9.088, 8.894, 4.09], [7.547, 3.539, 5.737], [0.616, 3.577, 0.482], [1.183, 4.017, 3.988], [10.949, 6.777, 9.795], [4.064, 6.323, 2.985], [8.861, 7.021, 7.575], [6.123, 1.615, 3.694], [2.382, 0.804, 3.5], [9.681, 5.705, 4.766], [0.51, 4.102, 7.244], [9.288, 2.902, 3.022], [10.255, 0.713, 10.085], [10.087, 1.181, 5.525], [9.538, 6.042, 1.601]], "O": [[3.022, 1.094, 1.284], [9.887, 0.925, 3.444], [5.323, 11.066, 2.42], [6.594, 3.997, 10.698], [8.921, 4.136, 1.396], [2.865, 9.849, 3.557], [8.677, 2.204, 6.952], [0.114, 2.031, 7.289], [0.838, 10.686, 2.39], [5.853, 3.15, 4.922], [8.205, 4.461, 3.992], [7.005, 0.31, 7.697], [9.101, 7.052, 3.303], [2.721, 2.827, 3.079], [9.054, 10.392, 5.572], [5.148, 1.865, 10.216], [10.511, 5.355, 8.402], [5.575, 7.997, 2.245], [3.396, 8.971, 0.037], [8.093, 1.94, 4.614], [7.471, 8.288, 7.261], [7.43, 2.3, 2.253], [0.932, 1.111, 4.663], [4.158, 3.129, 6.981], [5.598, 7.521, 10.736], [6.289, 11.093, 4.744], [7.621, 8.765, 0.603], [9.517, 9.913, 10.162], [1.61, 7.315, 10.354], [10.96, 5.369, 0.185], [8.42, 5.348, 6.453], [2.573, 1.063, 7.218], [10.315, 3.225, 4.909], [4.334, 8.404, 8.607], [9.49, 9.748, 2.358], [3.782, 1.308, 4.898], [10.071, 7.708, 0.458], [0.835, 0.153, 9.121], [5.439, 5.029, 2.679], [5.411, 10.184, 10.415], [10.74, 5.203, 3.083], [0.24, 2.914, 2.324], [5.13, 9.391, 6.05], [7.446, 6.263, 1.199], [1.53, 8.212, 1.828], [0.288, 10.756, 6.659], [2.447, 5.435, 3.642], [0.37, 5.339, 5.673], [3.346, 6.555, 1.157], [0.054, 2.557, 10.109], [2.174, 4.551, 8.131], [2.179, 8.225, 6.569], [0.362, 8.85, 4.211], [1.977, 3.251, 5.747], [4.298, 7.608, 4.54], [4.259, 5.829, 6.993], [10.71, 7.974, 8.064], [2.607, 3.651, 0.56], [8.553, 1.465, 9.503], [5.006, 2.591, 1.718], [9.745, 7.597, 5.733], [6.662, 2.929, 8.264], [4.577, 4.323, 9.17], [10.154, 0.868, 0.929], [8.762, 7.353, 9.609], [7.169, 8.782, 4.397]], "Si": [[7.717, 1.664, 8.169], [4.698, 8.752, 10.124], [3.776, 4.511, 7.782], [6.516, 7.611, 0.963], [1.063, 0.722, 7.654], [3.382, 2.718, 1.593], [2.464, 7.73, 0.545], [8.906, 8.578, 10.754], [10.342, 11.09, 2.228], [5.704, 3.255, 9.592], [3.165, 2.17, 6.156], [1.42, 9.251, 3.037]], "Zr": [[5.274, 9.379, 3.886], [6.765, 4.14, 1.51], [0.374, 8.752, 6.382]]}}, "run_times": ["melt and quench on the learned potential PET-MAD-S 1.6 (with VASP's single points, to correct its pressure), 6 runs (99 to 102 atoms): 5,287 to 9,009 s each on 4 vCPUs (AMD EPYC).", "r²SCAN+rVV10 relaxation in VASP, 6 runs (99 to 102 atoms): 302 to 764 s each on 16 vCPUs (AMD EPYC, Intel Xeon).", "r²SCAN response to a field in VASP, 4 runs (99 to 102 atoms): 1,012 to 2,454 s each on 16 vCPUs (AMD EPYC, Intel Xeon).", "r²SCAN+rVV10 force constants in VASP, 4 runs (99 to 102 atoms): 534 to 1,002 s each on 16 vCPUs (AMD EPYC, Intel Xeon).", "r²SCAN+rVV10 elastic constants in VASP, 6 runs (99 to 102 atoms): 748 to 1,523 s each on 16 vCPUs (AMD EPYC, Intel Xeon).", "HSE06 levels in VASP, 4 runs (99 to 102 atoms): 200 to 247 s each on 16 vCPUs (AMD EPYC, Intel Xeon).", "r²SCAN optical spectrum in VASP, 4 runs (99 to 102 atoms): 542 to 1,145 s each on 16 vCPUs (AMD EPYC, Intel Xeon)."]}